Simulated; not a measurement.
{"material": "Pm-3m NdZn(110) on C2/m Ni₃Sn₄(001)", "family": "joints between two conductors", "design": {"substrate": "Ni3Sn4", "film": "NdZn", "fit": 1}, "method": "One abrupt interface between two stoichiometric slabs in vacuum, at 0 K, with the film strained to the substrate. Indices are on the axes of each space group's standard setting. Each crystal was relaxed beforehand in r²SCAN+rVV10 in VASP. The learned potential PET-MAD ranked its faces and endings, and with D3 chose the arrangement, and but for magnetic metals and some other magnets set the film's thinning and inner displacements and each slab's far face, which DFT holds as they are. r²SCAN+rVV10 in our DFT code (PAW, 480 eV, dipole correction) relaxed up to 6 Å on each side of the interface, and the same atoms of each slab alone, for up to three pairs of endings. The values are those of the pair with the highest work of separation less the cost of its two cuts, which is the potential's less what the bare slabs gain in DFT.", "check_against_measurements": {"summary": "The works were compared with published values for 30 pairs. The 6 pairs of solid elements, whose values rest on estimated surface energies, were 0.27 J/m² off (root mean square), but the 24 of a metal on a carbide, nitride or boride, mostly measured as liquid drops and then raised by 28% (the median by which the solid metals' calculated surface energies exceed their liquids' measured surface tensions), were 1.3 J/m² too high on average, and their differences hardly beat predicting none (1.15 against 1.26 J/m²). The work functions of 41 faces, nearly all of elements, were 0.31 eV off, and 0.11 eV too low on average. Works between other compounds, and the distance, are unchecked. About a fifth of the library was added after this comparison: most of its magnets, ordered alloys and semimetals, every crystal of over 24 atoms, and those with Pr, Nd or a noble gas.", "properties": {"work of separation": {"bar": "missed, with an error in a change of 1.18 J/m², against a bar of 0.45 and 1.44 for predicting no change", "least_change_taken_as_resolved": "1.45 J/m²"}, "contact potential": {"bar": "missed, with an error in a change of 0.41 eV, against a bar of 0.30 and 0.82 for predicting no change", "least_change_taken_as_resolved": "0.45 eV"}}}, "warnings": ["The 4f electrons of Nd are held in the core, as for a trivalent atom, by pslibrary's PAW files with an added f projector that was set by agreement with VASP.", "Nothing tests how far the two crystals would react in time, or whether this interface could be grown. Other faces, endings or oxygen contents can give very different values."], "caution": "Some of these results are doubtful; see the notes after them.", "substrate": {"formula": "Ni3Sn4", "space_group": "C2/m", "lattice_lengths_A": [12.135, 4.041, 5.201], "face": "(001)", "cells_in_the_ending": 1, "outer_planes_before_relaxing": "NiSn, Sn at 0.7 Å, Ni at 1.7 Å, Sn at 2.6 Å", "on_the_relaxed_bare_face": "each element's outermost atom lies at a depth of 0.0 Å for Sn and 0.1 Å for Ni", "bare_work_function_eV": 4.43}, "film": {"formula": "NdZn", "space_group": "Pm-3m", "lattice_lengths_A": [3.652, 3.652, 3.652], "face": "(110)", "cells_in_the_ending": 1, "outer_planes_before_relaxing": "NdZn, NdZn at 2.6 Å", "on_the_relaxed_bare_face": "each element's outermost atom lies at a depth of 0.0 Å for Nd and 0.2 Å for Zn", "note": "The lattice lengths are the unstrained crystal's, and the bare levels the strained film's.", "bare_work_function_eV": 3.34}, "fit": "4 cells of NdZn(110) on 3 of Ni₃Sn₄(001), with [1-11] along [1-10], in 73.6 Å² and 103 atoms; the film is strained by +1.7% and −4.2% in the plane and +1.3% along its normal", "values": {"work_of_separation_J_per_m2": 2.29, "shortest_distance_across_A": 2.44, "contact_potential_eV": -1.1}, "standard_errors": {}, "definitions": {"work_of_separation_J_per_m2": "The energy to part the interface into two relaxed slabs, with the film still strained.", "shortest_distance_across_A": "The shortest distance between an atom of the substrate and one of the film.", "contact_potential_eV": "The film's work function less the substrate's, on the bare faces that join."}, "search": ["the learned potential PET-MAD, with D3's dispersion, relaxed 32 placings, and has a work of separation of 2.34 J/m² for this one", "Ni₃Sn₄ ends, before relaxing and in one cell of its face, in NiSn, Sn at 0.7 Å, Ni at 1.7 Å, Sn at 2.6 Å", "NdZn ends, before relaxing and in one cell of its face, in NdZn, NdZn at 2.6 Å", "the potential has no spin, and was given La in place of Nd"], "other_endings": [], "bonding": "shortest distance across 2.44 Å (Zn–Ni, the film's atom first); contacts within 1.17 times their covalent radii and 0.7 Å of both atoms' shortest: Zn–Ni 2.7 per nm² at 2.44–2.58 Å, Nd–Ni 4.1 per nm² at 2.58–3.70 Å, Zn–Sn 5.4 per nm² at 2.75–3.03 Å, Nd–Sn 8.2 per nm² at 3.03–3.30 Å", "structure": {"cell_A": [[2.02, 6.068, 0.0], [-10.102, 6.068, 0.0], [0.0, 0.0, 40.32]], "symbols": "Ni Sn Sn Ni Sn Sn Ni Ni Sn Sn Ni Sn Sn Ni Ni Sn Sn Ni Sn Sn Ni Ni Sn Sn Ni Sn Sn Ni Ni Sn Sn Ni Sn Sn Ni Ni Sn Sn Ni Sn Sn Ni Ni Sn Sn Ni Sn Sn Ni Ni Sn Sn Ni Sn Sn Ni Ni Sn Sn Ni Sn Sn Ni Nd Zn Nd Zn Nd Zn Nd Zn Nd Zn Nd Zn Nd Zn Nd Zn Nd Zn Nd Zn Nd Zn Nd Zn Nd Zn Nd Zn Nd Zn Nd Zn Nd Zn Nd Zn Nd Zn Nd Zn", "substrate_atoms": 63, "positions_from_the_learned_potential_A": [[-6.06, 6.63, 7.05], [-4.04, 8.22, 6.96], [-8.08, 5.04, 7.42], [-6.06, 8.8, 8.47], [-6.06, 6.43, 9.5], [-4.04, 9.26, 10.02], [-8.08, 4.87, 10.19], [-6.06, 5.28, 11.82], [-4.04, 6.98, 11.93], [-6.06, 9.78, 12.57], [-6.06, 7.43, 13.51], [-6.06, 5.09, 14.45], [-4.04, 7.88, 15.08], [-6.06, 9.58, 15.2], [-6.02, 3.94, 16.87], [-8.09, 5.59, 16.92], [-6.03, 8.52, 17.56], [-6.01, 6.16, 18.35], [-5.98, 3.94, 19.62], [-4.12, 6.83, 19.92], [-6.08, 8.45, 20.14], [-0.0, 0.56, 7.05], [-8.08, 8.22, 6.96], [-0.0, 5.04, 7.42], [-0.0, 2.74, 8.47], [0.0, 0.36, 9.5], [-8.08, 9.26, 10.02], [0.0, 4.87, 10.19], [-8.08, 11.34, 11.82], [-8.08, 6.98, 11.93], [-0.0, 3.71, 12.57], [-0.0, 1.36, 13.51], [-8.08, 11.15, 14.45], [-8.08, 7.88, 15.08], [0.0, 3.52, 15.2], [-8.11, 9.99, 16.82], [-0.04, 5.59, 17.03], [-0.03, 2.25, 17.43], [-8.11, 12.04, 18.54], [-8.27, 9.72, 19.48], [-7.95, 6.7, 19.82], [-0.06, 1.93, 19.91], [-2.02, 6.63, 7.05], [-2.02, 2.15, 6.96], [-4.04, 5.04, 7.42], [-4.04, 2.74, 8.47], [-2.02, 6.43, 9.5], [-2.02, 3.19, 10.02], [-4.04, 4.87, 10.19], [-2.02, 5.28, 11.82], [0.0, 6.98, 11.93], [-4.04, 3.71, 12.57], [-2.02, 7.43, 13.51], [-2.02, 5.09, 14.45], [-2.02, 1.81, 15.08], [-4.04, 3.52, 15.2], [-2.03, 3.9, 16.84], [-3.96, 5.61, 16.96], [-2.03, 8.41, 17.62], [-2.0, 6.06, 18.67], [-1.99, 3.63, 19.45], [-0.03, 6.35, 20.37], [-1.98, 8.25, 20.25], [-0.71, 2.49, 33.36], [0.3, 5.52, 32.91], [1.32, 3.99, 30.36], [-1.72, 4.0, 30.82], [-0.71, 2.48, 27.79], [0.3, 5.51, 27.79], [-8.82, 9.57, 25.06], [-1.62, 4.51, 25.02], [-0.43, 2.68, 22.29], [0.17, 5.73, 23.1], [-2.73, 5.52, 33.36], [-3.74, 2.49, 32.91], [-0.7, 7.03, 30.36], [-3.74, 7.03, 30.82], [-2.73, 5.51, 27.79], [-3.74, 2.48, 27.79], [-0.36, 7.42, 25.38], [-3.34, 6.72, 24.93], [-2.81, 5.2, 22.22], [-1.45, 8.02, 22.64], [-4.75, 8.55, 33.36], [-5.76, 5.52, 32.91], [-4.74, 3.99, 30.36], [-5.76, 10.07, 30.82], [-4.75, 8.55, 27.79], [-5.76, 5.51, 27.79], [-4.8, 3.76, 25.15], [-5.9, 10.15, 25.12], [-4.4, 8.84, 22.56], [-5.93, 5.96, 21.91], [-8.79, 5.52, 33.36], [-7.78, 8.56, 32.91], [-6.76, 7.03, 30.36], [0.3, 0.97, 30.82], [-8.79, 5.51, 27.79], [-7.78, 8.55, 27.79], [-6.45, 6.8, 24.95], [-9.65, 6.46, 24.86], [-7.13, 11.15, 22.12], [-7.46, 8.03, 22.32]], "relaxed_positions_A": [[-6.06, 6.63, 7.05], [-4.04, 8.22, 6.96], [-8.08, 5.04, 7.42], [-6.06, 8.8, 8.47], [-6.06, 6.43, 9.5], [-4.04, 9.26, 10.02], [-8.08, 4.87, 10.19], [-6.06, 5.28, 11.82], [-4.04, 6.98, 11.93], [-6.06, 9.78, 12.57], [-6.06, 7.43, 13.51], [-6.06, 5.09, 14.45], [-4.04, 7.88, 15.08], [-6.06, 9.58, 15.2], [-6.02, 3.95, 16.87], [-8.11, 5.6, 16.91], [-6.05, 8.54, 17.57], [-6.03, 6.13, 18.3], [-5.99, 3.92, 19.6], [-4.15, 6.78, 19.89], [-6.1, 8.41, 20.13], [-0.0, 0.56, 7.05], [-8.08, 8.22, 6.96], [-0.0, 5.04, 7.42], [-0.0, 2.74, 8.47], [0.0, 0.36, 9.5], [-8.08, 9.26, 10.02], [0.0, 4.87, 10.19], [-8.08, 11.34, 11.82], [-8.08, 6.98, 11.93], [0.0, 3.71, 12.57], [0.0, 1.36, 13.51], [-8.08, 11.15, 14.45], [-8.08, 7.88, 15.08], [0.0, 3.52, 15.2], [-8.11, 9.99, 16.82], [-0.04, 5.59, 17.02], [-0.03, 2.27, 17.44], [-8.11, 12.04, 18.52], [-8.27, 9.73, 19.52], [-7.96, 6.64, 19.84], [-0.05, 1.93, 19.9], [-2.02, 6.63, 7.05], [-2.02, 2.15, 6.96], [-4.04, 5.04, 7.42], [-4.04, 2.74, 8.47], [-2.02, 6.43, 9.5], [-2.02, 3.19, 10.02], [-4.04, 4.87, 10.19], [-2.02, 5.28, 11.82], [0.0, 6.98, 11.93], [-4.04, 3.71, 12.57], [-2.02, 7.43, 13.51], [-2.02, 5.09, 14.45], [-2.02, 1.81, 15.08], [-4.04, 3.52, 15.2], [-2.03, 3.9, 16.86], [-3.96, 5.62, 16.94], [-2.03, 8.43, 17.62], [-2.0, 6.05, 18.66], [-1.97, 3.63, 19.5], [-0.02, 6.38, 20.35], [-2.01, 8.22, 20.22], [-0.56, 2.52, 33.22], [0.45, 5.56, 32.77], [1.47, 4.03, 30.22], [-1.57, 4.03, 30.69], [-0.56, 2.51, 27.65], [0.45, 5.55, 27.65], [-8.73, 9.71, 25.01], [-1.54, 4.52, 24.89], [-0.41, 2.62, 22.36], [0.16, 5.7, 23.01], [-2.58, 5.56, 33.22], [-3.59, 2.52, 32.77], [-0.55, 7.06, 30.22], [-3.59, 7.07, 30.69], [-2.58, 5.55, 27.65], [-3.59, 2.51, 27.65], [-0.32, 7.41, 25.23], [-3.3, 6.88, 24.88], [-2.78, 5.28, 22.18], [-1.47, 8.1, 22.6], [-4.6, 8.59, 33.22], [-5.61, 5.56, 32.77], [-4.59, 4.03, 30.22], [-5.61, 10.1, 30.69], [-4.6, 8.58, 27.65], [-5.61, 5.55, 27.65], [-4.64, 3.96, 25.12], [-5.76, 10.17, 25.07], [-4.38, 8.81, 22.48], [-5.93, 5.96, 21.98], [-8.64, 5.56, 33.22], [-7.63, 8.59, 32.77], [-6.61, 7.06, 30.22], [0.45, 1.0, 30.69], [-8.64, 5.55, 27.65], [-7.63, 8.58, 27.65], [-6.49, 6.91, 24.89], [-9.6, 6.58, 24.85], [-7.13, 11.17, 22.16], [-7.47, 8.1, 22.29]], "largest_force_eV_per_A": 0.057}, "notes_on_the_results": {"warnings": ["In the joined cell, through much of the slab of NdZn, some distances between neighbours have changed by about 0.3 Å beyond any strain, so it may no longer have the structure that is named."]}, "run_times": ["structure search with the learned potential PET-MAD and D3 (103 atoms): 134 s on 16 vCPUs (AMD EPYC).", "r²SCAN+rVV10 relaxation of a slab in our DFT code, 3 runs (40 to 103 atoms): 99 to 1,382 s each on 16 vCPUs (AMD EPYC, Intel Xeon).", "r²SCAN+rVV10 single point of a slab in our DFT code (103 atoms): 235 s on 60 vCPUs (AMD EPYC).", "r²SCAN+rVV10 single point of a slab in our DFT code, 2 runs (40 to 63 atoms): 83 to 123 s each on 16 vCPUs (AMD EPYC, Intel Xeon)."]}